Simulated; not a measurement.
{"formula": "CuPO3", "space_group": "R-3", "property": "orbital make-up of the electronic states", "method": {"name": "r²SCAN, with Löwdin's projections of the states", "program": "our DFT code", "known_error": "In our tests on 61 crystals, our DFT code and VASP agreed within 0.05 eV on a centre and 1 point on a share nine times in ten, but another choice of orbitals often changes a share by 10 to 60% of itself, and typically moves a centre by 0.1 eV, or by 0.3 for an early metal's d and 0.7 for a metal's p."}, "notes": ["Our DFT code projects the states on free atoms' orbitals, made orthogonal by Löwdin's method, and our own script averages over energy, so counts and shares are approximate.", "A shell's centre is the mean energy of the middle 80% of its filled states, over all its element's atoms, and its marks are the means around their 10% and 90% points. Its count includes its share of the bonds, so a formally empty shell has one too.", "Energies are from the valence-band top, and states are counted down to −12 eV. A shell may have gaps between its marks, so its centre is a mean and needn't be a level. Weight in a distant band can pull a mark far out, and the centre too.", "The shares of the highest filled and the lowest empty state are means over any states that are degenerate with them. Those within 0.3 eV can differ, since a flatter band nearby can outweigh that state.", "The remaining notes are on the crystal's structure and ground state.", "r²SCAN binds monovalent Cu in oxides too weakly against divalent Cu and the metal, by about 0.1 eV for each Cu atom in our test against measurement. So it makes Cu₂O unstable against CuO and Cu, though the real one is stable.", "r²SCAN puts Cu's and Ag's filled d levels too high, so such a compound's gap is typically 0.8 to 1.5 eV too narrow, and can close."], "caution": "Some of these results are doubtful; see the notes after them.", "values": {"filled_shells": {"Cu 3d": {"electrons_per_atom": 9.7, "centre_eV": -1.05, "lower_mark_eV": -2.6, "upper_mark_eV": -0.4}, "P 3p": {"electrons_per_atom": 0.9, "centre_eV": -7.81, "lower_mark_eV": -10.8, "upper_mark_eV": -4.2}, "O 2p": {"electrons_per_atom": 4.8, "centre_eV": -5.8, "lower_mark_eV": -8.9, "upper_mark_eV": -3.6}}, "shares_within_0.3_eV_of_the_valence_band_top_percent": {"Cu 3d": 80, "O 2p": 9, "P 3p": 1, "the rest": 10}, "shares_within_0.3_eV_of_the_conduction_band_bottom_percent": {"Cu 3d": 23, "O 2p": 9, "P 3p": 2, "the rest": 66}, "shares_of_the_highest_filled_state_percent": {"Cu 3d": 80, "O 2p": 10, "P 3p": 2, "the rest": 8}, "shares_of_the_lowest_empty_state_percent": {"Cu 3d": 25, "O 2p": 7, "P 3p": 1, "the rest": 67}}, "structure": {"cell": {"a": 16.677, "c": 5.736}, "sites": [["Cu", "18f", 0.0237, 0.4109, 0.0196], ["P", "18f", 0.0514, 0.8511, 0.9883], ["O", "18f", 0.0404, 0.8002, 0.7665], ["O", "18f", 0.0422, 0.1541, 0.9279], ["O", "18f", 0.0718, 0.5746, 0.8629]], "relaxed_in": "r²SCAN", "starting_structure": "a calculated one from the Alexandria database"}, "ground_state": {"method": "r²SCAN", "program": "our DFT code", "energy_above_hull_meV_per_atom": 73, "magnetic_order": "none"}, "notes_on_the_results": {"notes": ["What a shell has below the lowest energy that is counted, as in the 2s bands of N, O and F, is left out, so its count can be short. That limit may run through a band here, so the marks and centres of P 3p may depend on it.", "The rest of the states lies in shells that aren't named, such as most elements' outer s, or in no orbital, as between the atoms. At the conduction-band bottom it is so large that the named shells are a poor description. Most metals' empty p shells aren't projected on, so their neighbours' counts and shares take in part of that weight."]}, "run_times": {"this_property": ["Our DFT code, r²SCAN single point with density of states (30 atoms, 5×5×5 k-mesh, 11×11×11 k-mesh for the density of states): 1.7 min on 16 vCPUs (AMD EPYC)."]}}